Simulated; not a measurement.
{"formula": "Cu2ZnGeSe4", "space_group": "I-42m", "property": "an insulator's quasiparticle gap, with spin–orbit coupling", "method": {"name": "G₀W₀ with spin–orbit coupling, starting from the crystal as relaxed in HSE06", "program": "dft", "run_in": "G₀W₀ with spin–orbit coupling", "as_run": ["G₀W₀ from r²SCAN, by the DFT code, on the structure that HSE06 relaxed in the DFT code, with the screening's full dependence on frequency and without phonons. Each band edge is then moved as spin–orbit coupling moves it in r²SCAN."], "by_quantity": ["band gap, least direct gap: G₀W₀ from r²SCAN, plus r²SCAN's shift by spin–orbit coupling"], "in_general": "One step of many-body perturbation theory corrects the band edges, usually r²SCAN's. With elements beyond Ni, each then moves as spin–orbit coupling moves it in r²SCAN. Excitons and phonons are left out. On 23 heavy-atom crystals it missed measured gaps by 0.2 eV on average and 0.9 at worst, mostly too wide. Beyond those, CsF's was 0.8 too narrow. Those tests extrapolated the basis, where this calculation takes the DFT code's correction for it, and their errors needn't hold where compact d or f levels form a band edge. The DFT code calculates the quasiparticle levels, and r²SCAN's with and without the coupling. Our own scripts extrapolate the first in k-points, apply the DFT code's correction for the incomplete basis, interpolate them onto the crystal's denser bands, and add the coupling's effect.", "caveats": ["No parameter was fitted to measurement, but r²SCAN is G₀W₀'s usual start here because it came nearest to measured gaps in tests, which may have included this crystal."]}, "caution": "Some of these results are doubtful; see the notes after them.", "values": {"band_gap_by_G₀W₀_plus_r²SCAN's_shift_by_spin–orbit_coupling_in_eV": 0.65, "least_direct_gap_by_G₀W₀_plus_r²SCAN's_shift_by_spin–orbit_coupling_in_eV": 0.65, "excess_of_the_least_direct_gap_over_the_band_gap_by_G₀W₀_plus_r²SCAN's_shift_by_spin–orbit_coupling_in_eV": 0}, "structure": {"cell": {"a": 5.601, "c": 11.276}, "sites": [["Cu", "4d", 0, 0.5, 0.25], ["Zn", "2a", 0, 0, 0], ["Ge", "2b", 0, 0, 0.5], ["Se", "8i", 0.2421, 0.2421, 0.3731]], "relaxed_in": "HSE06", "starting_structure": "a calculated one from the Materials Project"}, "notes_on_the_results": {"notes": ["G₀W₀ from r²SCAN, by the DFT code, on the structure that HSE06 relaxed in the DFT code, with the screening's full dependence on frequency and without phonons. Each band edge is then moved as spin–orbit coupling moves it in r²SCAN.", "Band gap in G₀W₀, with spin–orbit coupling: 0.65 eV, direct, at Γ. Without the coupling the band gap is 0.69 eV. The steps and the error that follow are of that gap.", "In r²SCAN, G₀W₀'s two edge states lie 0.14 eV apart. With bare exact exchange in place of r²SCAN's exchange and correlation they would lie 7.9 eV apart, so screening takes back 7.2 eV. The quasiparticles' weights Z are 0.65 at the top and 0.70 at the bottom.", "Convergence: 75 k-points, with the screening and the empty bands cut off at 100 eV, give an unconverged 0.39 eV between the final edge states. Extrapolating the mesh, from 32 and 75 points, changes that by +0.03 eV. The DFT code's own correction for the incomplete basis, taken from two further runs on that finer mesh, one without it and one with it and with the program's own choice of bands and screening cutoff, changes those states' separation by +0.27 eV. The numerical error is about ±0.25 eV, mostly from the basis. That error's share from the basis isn't measured for this crystal, but is taken as 40% of the correction, and at least 0.25 eV.", "So narrow a gap in r²SCAN screens too strongly, and one step of GW from it is unreliable. The compact d levels of Cu and Zn converge very slowly with the basis in GW, so where they form a band edge, the gap rests on the DFT code's correction for that basis, and may be off by a few tenths of an eV. But its accuracy isn't established for Zn, where the error may be larger. With the coupling, r²SCAN's least direct gap is 0.09 eV. Its bands are taken not to be inverted, since the states on the gap's two sides don't exchange their weights on the elements."], "on_the_method": {"caveats": ["So narrow a gap in r²SCAN screens too strongly, and one step of GW from it is unreliable. The compact d levels of Cu and Zn converge very slowly with the basis in GW, so where they form a band edge, the gap rests on the DFT code's correction for that basis, and may be off by a few tenths of an eV. But its accuracy isn't established for Zn, where the error may be larger.", "The numerical error is about ±0.25 eV, mostly from the basis. That error's share from the basis isn't measured for this crystal, but is taken as 40% of the correction, and at least 0.25 eV."], "uncertainty_of_the_calculation": {"band gap": "0.25 eV"}}}, "run_times": {"this_calculation": ["G₀W₀@r²SCAN quasiparticle energies with their ground state (8 atoms, 32 k-points, 466 bands, 100 eV screening cutoff): 40 s on 4 vCPUs (AMD EPYC).", "G₀W₀@r²SCAN quasiparticle energies with their ground state (8 atoms, 75 k-points, 466 bands, 100 eV screening cutoff): 22 s on 16 vCPUs (AMD EPYC).", "G₀W₀@r²SCAN quasiparticle energies without the basis correction, with their ground state (8 atoms, 75 k-points, 466 bands, 100 eV screening cutoff): 72 s on 4 vCPUs (Intel Xeon).", "G₀W₀@r²SCAN quasiparticle energies with the basis correction, with their ground state (8 atoms, 75 k-points, 309 bands, 100 eV screening cutoff): 64 s on 4 vCPUs (Intel Xeon).", "r²SCAN single point with band energies, 3 runs (8 atoms): from 9 s (147 k-points, bands at 1 k-point) to 10 s (147 k-points, bands at 12 k-points) on 4 vCPUs (AMD EPYC), summing to 28 s.", "r²SCAN single point (8 atoms, 245 k-points): 9 s on 4 vCPUs (AMD EPYC 9R45).", "r²SCAN+SOC single point with band energies (8 atoms, 75 k-points, with a search for the band edges over many further k-points): 20 s on 16 vCPUs (AMD EPYC).", "r²SCAN+SOC single point with band energies (8 atoms, 75 k-points, bands at 8 k-points): 27 s on 4 vCPUs (AMD EPYC).", "Together these used 27 vCPU-minutes."]}}